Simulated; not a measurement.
{"title": "The residual resistivity of Ni2Si (δ phase) with a long-range order of 0.51", "composition, at.%": {"Si": 33.3, "Ni": 66.7}, "the perfect crystal": "Ni2Si (δ phase), Pnma (62)", "series": ["The residual resistivity of Ni2Si (δ phase) as it loses its order", "The residual resistivity of silicides with a long-range order of about 0.5"], "method": "The Kubo–Greenwood formula, summed by our own script on the levels and velocities of plane-wave PAW DFT in VASP 6.6.1, in r²SCAN, PBEsol and LDA, all on structures that PBEsol relaxed at 400 eV on 2×2×2 k-points. Each method has one self-consistent run on each cell, on 8 other inequivalent k-points, at 400 eV, with a Gaussian smearing of 0.1 eV and the PBE PAW datasets Si and Ni. These cells have no spin, since PBEsol, begun with parallel moments, had kept none over 0.15 μB by the end of its relaxation, though its iterations can lose weak ones. A periodic cell conducts perfectly by itself, so each one's conductivity, as a mean over directions, was summed with an added scattering rate η of 0.1 to 0.5 eV (a Lorentzian's half width), and fitted to 1/(ρ + aη) + cη. The result is the cells' mean ρ, and the extrapolation is our own. The atoms are at rest, so it leaves out phonons, as well as grain boundaries, surfaces, spin–orbit coupling and localisation beyond the cell.", "structures found by": "Three supercells of different shapes each had 64 Si and 128 Ni sites. In each, 21 random atoms of each element swapped places. The long-range order is 1 less the shares of each element's sites that hold the other, so that 0 is random. Each cell was shaken and relaxed on the learned potential PET-MAD, and PBEsol then relaxed its atoms and its cell. The disorder is frozen in, and wasn't annealed. We didn't calculate whether the crystal would hold so much, or would hold it in this form, so a real film may instead have other defects, clusters or a second phase.", "our tests": "We compared about 680 of our results with about 3 defects for each 100 sites, in PBEsol, with the dilute limit by another method and program, which they needn't match exactly. In hosts with ample carriers, about 530 defects with no spin gave a median of 0.99 times that limit, with four fifths between 0.78 and 1.22 times, and all between 0.3 and 2.5. Another 70 weak scatterers, whose limit is under 5 µΩ·cm, gave 0.8 to 2.3 times, and 34 that were run with spin 0.2 to 1.9. In semimetals and other hosts with few carriers, 46 gave 0.1 to 3.3 times. That leaves out the cases that we call unresolved and ten whose guests lay in another place, and no larger amount was compared. The functionals share these errors, so their spread is no bound on them.", "lab check": "This method narrowly passed its lab check on crystals. r²SCAN (or PBEsol, for three with moments) was off by a factor of 1.32 on average, where our limit for passing is 1.35, against the measured residual resistivities of 21 crystals with 2 to 26% of vacancies or solutes. It gave 0.6 to 1.3 times the measured value, but 3.5 times for one nitride whose perfect crystal is unstable. It put in the right order all ten pairs that differ only in amount, and whose measured values differ by over 20%. None had interstitials or exchanged atoms, and none was of NiAl, TiN, Ru, Mo, Rh or Ir.", "doubts": ["Some of these results are doubtful; see the notes after them."], "results": {"r²SCAN": {"the residual resistivity, in µΩ·cm": 84.3, "the same from each cell alone, µΩ·cm": [94.2, 78.2, 80.7], "the same from η of 0.2 to 0.6 eV, µΩ·cm": 85.2, "the same for the perfect crystal, which should give zero, µΩ·cm": 4.4, "states at the Fermi level, per eV and atom": 0.57, "the perfect crystal's states there": 0.46, "energy over the perfect crystal, eV per atom": 0.214}, "PBEsol": {"the residual resistivity, in µΩ·cm": 83.2, "the same from each cell alone, µΩ·cm": [92.6, 77.7, 79.4], "the same from η of 0.2 to 0.6 eV, µΩ·cm": 84.3, "the same for the perfect crystal, which should give zero, µΩ·cm": 4.8, "states at the Fermi level, per eV and atom": 0.59, "the perfect crystal's states there": 0.49, "energy over the perfect crystal, eV per atom": 0.206}, "LDA": {"the residual resistivity, in µΩ·cm": 82.2, "the same from each cell alone, µΩ·cm": [91.4, 76.7, 78.7], "the same from η of 0.2 to 0.6 eV, µΩ·cm": 83.3, "the same for the perfect crystal, which should give zero, µΩ·cm": 4.8, "states at the Fermi level, per eV and atom": 0.59, "the perfect crystal's states there": 0.49, "energy over the perfect crystal, eV per atom": 0.214}}, "the methods' range, as % of their mean": 3, "each element's rough share of the states at the Fermi level within the atoms' spheres, in r²SCAN, %": {"Si": 6, "Ni": 94}, "the relaxed cells, in PBEsol": {"density, g/cm³": 7.51, "the perfect crystal's density, g/cm³": 7.61, "swelling over the perfect crystal with as many sites, % by volume (unsure by 0.5 points or more)": 1.3, "the largest principal strain of any cell against the perfect crystal, at equal volumes, % (unsure by up to 2 points)": 5.6, "rms move of the atoms from their sites, Å": 0.43, "shortest and typical distance from an atom of the first element to the nearest of the second, Å": {"Si–Si": [2.39, 2.56], "Si–Ni": [2.22, 2.3], "Ni–Ni": [2.35, 2.43]}}, "the first cell": {"vectors, Å": [[-9.903, -3.507, -7.418], [-9.857, 3.452, 7.381], [0.018, 10.537, -7.452]], "atoms, Å": [["Si", -11.71, 2.49, 4.29], ["Si", -10.65, 4.37, 0.65], ["Si", -4.35, 2.5, -0.68], ["Si", -13.03, 4.32, 2.91], ["Si", -4.52, 2.62, -3.19], ["Si", -10.32, 7.93, -6.47], ["Si", -11.68, 9.57, -3.15], ["Si", -9.29, 2.39, -0.64], ["Si", -6.73, 2.5, -5.48], ["Si", -8.17, 0.53, -6.72], ["Si", -5.76, 0.74, 0.56], ["Si", -9.34, 13.09, -0.8], ["Si", -6.8, 2.43, 4.16], ["Si", -16.74, 9.52, -8.03], ["Si", -5.37, 4.6, -6.64], ["Si", -7.96, 4.37, -4.49], ["Si", -6.74, 6.23, -3.24], ["Si", -8.0, 4.28, -1.81], ["Si", -5.75, 4.57, 0.6], ["Si", -8.32, 4.36, 2.92], ["Si", -16.84, 2.82, -2.98], ["Si", -15.39, 0.8, -1.79], ["Si", -5.6, 8.03, -6.78], ["Si", -9.24, 9.84, -0.65], ["Si", -6.69, 9.73, -3.23], ["Si", -8.13, 7.83, -1.89], ["Si", -15.45, 4.38, -6.88], ["Si", -9.46, 2.67, -8.06], ["Si", -18.15, 4.38, -4.57], ["Si", -16.47, 6.06, -3.18], ["Si", -6.77, 2.62, -8.05], ["Si", -15.41, 7.63, -6.75], ["Si", -9.19, 5.94, -7.99], ["Si", -17.79, 7.81, -4.56], ["Si", -6.62, 6.13, -10.57], ["Si", -6.75, 6.15, -8.09], ["Si", -10.46, -2.5, -6.86], ["Si", -14.1, 9.53, -8.12], ["Si", -13.12, 7.82, -11.73], ["Si", -11.74, -0.81, -3.1], ["Si", -4.52, 2.74, 1.9], ["Si", -3.08, 0.7, 0.44], ["Si", -11.67, 9.71, -7.97], ["Si", -10.56, 7.83, 0.59], ["Si", -3.04, 4.47, -4.58], ["Si", -1.58, 6.21, -3.03], ["Si", -2.91, 4.41, -1.64], ["Si", -4.32, 6.16, -2.97], ["Si", -14.06, 2.7, -0.49], ["Si", -12.83, 0.96, -4.45], ["Si", -14.22, 2.68, -3.11], ["Si", -3.18, 8.08, -4.43], ["Si", -11.6, 6.2, -10.47], ["Si", -10.34, 4.53, -12.02], ["Si", -2.91, 7.91, -7.06], ["Si", -11.94, 5.83, -8.03], ["Si", -13.94, 6.04, -0.74], ["Si", -13.04, 4.36, -4.37], ["Si", -11.71, 6.15, -5.47], ["Si", -10.44, 4.18, -4.35], ["Si", -15.44, 0.82, 0.89], ["Si", -9.02, 9.74, -7.96], ["Si", -8.01, 7.88, -11.92], ["Si", -9.13, -0.71, -3.18], ["Ni", -10.51, 0.76, 0.61], ["Ni", -4.31, 9.59, -8.12], ["Ni", -12.95, 11.28, -4.41], ["Ni", -10.5, 11.34, -1.99], ["Ni", -14.25, 2.55, 1.8], ["Ni", -12.94, 11.31, -2.01], ["Ni", -11.82, 2.57, 1.9], ["Ni", -10.48, 11.34, -4.41], ["Ni", -4.29, -0.91, -3.12], ["Ni", -13.05, 0.76, 0.54], ["Ni", -1.83, 9.72, -8.1], ["Ni", -2.14, 2.83, -3.16], ["Ni", -10.41, 4.35, 5.54], ["Ni", -4.38, 2.74, -5.6], ["Ni", -3.07, 0.88, -2.06], ["Ni", -11.75, 6.14, 1.8], ["Ni", -10.68, 4.4, 3.12], ["Ni", -13.01, 4.39, 0.6], ["Ni", -1.94, 2.53, -0.62], ["Ni", -4.34, 6.25, -8.0], ["Ni", -12.91, 7.84, -4.38], ["Ni", -10.42, 7.86, -1.83], ["Ni", -14.21, 9.44, -5.79], ["Ni", -12.87, 7.85, -1.99], ["Ni", -11.7, 9.58, -5.58], ["Ni", -10.43, 7.86, -4.23], ["Ni", -14.15, 9.54, -3.14], ["Ni", -12.62, 7.75, -6.96], ["Ni", -11.63, 9.58, -0.65], ["Ni", -15.58, 4.42, 0.57], ["Ni", -8.0, 0.88, -4.38], ["Ni", -6.85, 2.76, -3.18], ["Ni", -5.55, 0.91, -1.87], ["Ni", -9.18, 2.55, -5.69], ["Ni", -8.02, 0.86, -1.88], ["Ni", -5.5, 0.87, -4.33], ["Ni", -9.26, 2.62, -3.13], ["Ni", -6.76, 2.64, -0.63], ["Ni", -8.04, 11.39, -4.37], ["Ni", -15.43, 7.99, -9.2], ["Ni", -9.41, 2.65, 1.73], ["Ni", -8.02, 11.55, -1.94], ["Ni", -6.82, 2.77, 1.84], ["Ni", -5.52, 11.47, -4.49], ["Ni", -9.31, 2.63, 4.22], ["Ni", -8.03, 0.92, 0.65], ["Ni", -9.27, 6.12, -0.64], ["Ni", -5.36, 4.3, -1.79], ["Ni", -9.26, 6.04, -5.55], ["Ni", -6.72, 6.22, -5.68], ["Ni", -5.47, 4.55, -4.27], ["Ni", -9.07, 5.92, -3.07], ["Ni", -7.76, 4.28, -6.82], ["Ni", -6.87, 6.07, -0.81], ["Ni", -9.23, -0.91, -8.1], ["Ni", -9.35, 6.11, 1.75], ["Ni", -17.68, 0.78, -2.17], ["Ni", -6.91, 6.13, 1.91], ["Ni", -15.76, 0.97, -4.02], ["Ni", -9.22, 6.16, 4.23], ["Ni", -8.13, 4.35, 0.51], ["Ni", -16.46, 2.46, -0.66], ["Ni", -7.98, 7.88, -4.26], ["Ni", -5.63, 7.85, -1.91], ["Ni", -9.19, 9.62, -5.58], ["Ni", -6.79, 9.63, -5.6], ["Ni", -5.51, 7.92, -4.36], ["Ni", -9.13, 9.63, -3.01], ["Ni", -8.08, 7.79, -7.02], ["Ni", -6.89, 9.61, -0.83], ["Ni", -15.42, 4.33, -1.85], ["Ni", -9.29, 9.61, 1.65], ["Ni", -17.89, 4.5, -1.7], ["Ni", -16.71, 6.0, -5.59], ["Ni", -15.48, 4.3, -4.33], ["Ni", -9.07, 2.72, -10.64], ["Ni", -8.0, 7.85, 0.47], ["Ni", -15.33, 7.74, -1.65], ["Ni", -9.3, 6.33, -13.16], ["Ni", -7.88, 4.43, -9.3], ["Ni", -16.66, 9.59, -5.6], ["Ni", -15.46, 7.81, -4.31], ["Ni", -9.08, 6.0, -10.71], ["Ni", -17.82, 7.88, -6.88], ["Ni", -10.52, 7.68, -8.75], ["Ni", -12.84, 8.01, -9.42], ["Ni", -11.95, -1.16, -5.5], ["Ni", -10.43, 8.0, -11.32], ["Ni", -14.16, -0.81, -3.25], ["Ni", -4.36, 6.14, -0.57], ["Ni", -10.5, 0.92, -9.28], ["Ni", -4.19, 6.29, -5.56], ["Ni", -1.84, 6.41, -5.41], ["Ni", -10.55, 7.93, 3.05], ["Ni", -12.94, 7.87, 0.48], ["Ni", -11.79, 2.68, -8.05], ["Ni", -10.55, 0.81, -6.83], ["Ni", -11.73, 2.63, -3.15], ["Ni", -10.51, 0.68, -1.85], ["Ni", -14.26, 2.5, -5.44], ["Ni", -13.09, 0.95, -1.95], ["Ni", -11.75, 2.62, -5.6], ["Ni", -10.54, 0.78, -4.35], ["Ni", -13.23, 0.72, -6.77], ["Ni", -11.68, 2.56, -0.59], ["Ni", -10.47, 11.47, 0.48], ["Ni", -14.24, 6.09, -8.08], ["Ni", -10.45, 4.47, -9.34], ["Ni", -4.25, 9.68, -5.7], ["Ni", -12.94, 4.36, -9.55], ["Ni", -1.81, 9.84, -5.46], ["Ni", -4.33, 9.71, -3.14], ["Ni", -10.51, 4.42, -6.79], ["Ni", -11.6, 5.89, -3.22], ["Ni", -10.37, 4.25, -1.72], ["Ni", -14.16, 6.1, -5.59], ["Ni", -12.96, 4.25, -1.91], ["Ni", -14.13, 6.08, -3.12], ["Ni", -13.04, 4.32, -6.74], ["Ni", -11.66, 6.08, -0.69], ["Ni", -6.77, -0.88, -3.12], ["Ni", -5.66, 7.82, -9.25], ["Ni", -9.35, -1.04, -5.53], ["Ni", -8.19, 7.96, -9.52], ["Ni", -6.84, -0.95, -5.53], ["Ni", -15.41, 11.3, -4.31], ["Ni", -17.82, 0.74, 0.37], ["Ni", -6.76, 9.62, -8.11]]}, "notes_on_the_results": {"doubts": ["In the relaxation up to 12% of a cell's atoms on sites moved by over 0.6 Å, so the lattice has partly rebuilt itself, and the name says only how it began.", "A cell changed its shape by 6%, which a film's surroundings might not allow."]}, "run_times": ["relaxations with the learned potential PET-MAD, and not DFT, 4 runs (192 atoms): 88 to 128 s each on 4 vCPUs (AMD EPYC).", "PBEsol test for moments, in VASP, 4 runs (192 atoms): 1,002 to 2,207 s each on 32 vCPUs (AMD EPYC, Intel Xeon).", "PBEsol relaxation, in VASP, 6 runs (192 atoms): 436 to 4,264 s each on 32 vCPUs (AMD EPYC, Intel Xeon).", "r²SCAN single point with optical matrix elements, in VASP, 6 runs (192 atoms): 2,034 to 4,870 s each on 32 vCPUs (AMD EPYC, Intel Xeon).", "PBEsol single point with optical matrix elements, in VASP, 6 runs (192 atoms): 1,201 to 3,028 s each on 32 vCPUs (AMD EPYC, Intel Xeon).", "LDA single point with optical matrix elements, in VASP, 6 runs (192 atoms): 1,294 to 3,314 s each on 32 vCPUs (AMD EPYC, Intel Xeon)."]}